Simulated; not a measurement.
{"series": "A metal's adatom takes a ligand from the terrace and desorbs (the metal and its face: Rh on Rh(111); the element that it takes: F; the atoms of that element that it already has: 2; its other ligands, which are O atoms: 0)", "what_changes": "the atoms of that element on the cell's terrace", "about": "These values are gathered from the members' own records, and the series may have further members that aren't given here. A pair of members is compared in the methods that have both. The methods disagree on it if two put it in opposite orders, each by more than any stated margin, and it's otherwise too close to tell if one is within that margin. Signs are counted likewise. A percentage is null where the mean size is within the margin. Agreement between methods doesn't show that they're right.", "quantities": [{"quantity": "the barrier to the ligand's uptake, from the lowest earlier minimum, in eV", "methods_and_checks": ["Plane-wave PAW DFT on slabs in the DFT code, with no zero-point terms. A learned potential proposed the structures, r²SCAN+rVV10 converged them, and any other method is a single point on those. This sort of step hasn't been checked against measurements. In a related check of 14 measured bonds of H, O, Cl and I atoms to metals, r²SCAN+rVV10 overbound by a mean 12% (28% in the four with a halogen), where RPBE erred by 5%. The methods' agreement is therefore also counted without them. Each member's path starts from just one arrangement. So a difference of several tenths of an eV, or as much as a barrier itself, may only reflect the side from which the ligand comes, or a missed path."], "members": [{"member": "1", "note": "Its own record lists a doubt. The barrier counts from before a move of 2.8 Å to the path's start, whose own saddle wasn't located. Its path ends 0.22 eV above the lowest adsorbed product found. ", "r²SCAN+rVV10": 0.44, "rev-vdW-DF2": 0.44, "RPBE": 0.41}, {"member": "4", "note": "Its own record lists a doubt. Its path ends 0.20 eV above the lowest adsorbed product found.", "r²SCAN+rVV10": 0.37, "rev-vdW-DF2": 0.4, "RPBE": 0.42}, {"member": "9", "note": "Its own record lists a doubt. The barrier counts from before a move of 1.2 Å to the path's start, whose own saddle wasn't located. Its path ends 0.19 eV above the lowest adsorbed product found. ", "r²SCAN+rVV10": 0.12, "rev-vdW-DF2": 0.1, "RPBE": 0.09}], "agreement": {"margin": 0.03, "rev-vdW-DF2 against r²SCAN+rVV10": {"on_each_member's_sign": {"agree": 3, "disagree": 0}, "on_each_pair's_order": {"agree": 3, "disagree": 0}, "mean_difference": 0.00333, "mean_absolute_difference_as_percent_of_the_mean_size": 5.4, "mean_absolute_difference_in_changes_between_members_as_percent_of_their_mean_size": 15.6}, "RPBE against r²SCAN+rVV10": {"on_each_member's_sign": {"agree": 3, "disagree": 0}, "on_each_pair's_order": {"agree": 2, "disagree": 0, "too_close_to_tell": 1}, "mean_difference": -0.00333, "mean_absolute_difference_as_percent_of_the_mean_size": 11.8, "mean_absolute_difference_in_changes_between_members_as_percent_of_their_mean_size": 25.0}}}, {"quantity": "the reaction energy of the ligand's uptake, to the lowest adsorbed product found, in eV", "methods_and_checks": ["Plane-wave PAW DFT on slabs in the DFT code, with no zero-point terms. A learned potential proposed the structures, r²SCAN+rVV10 converged them, and any other method is a single point on those. This sort of step hasn't been checked against measurements. In a related check of 14 measured bonds of H, O, Cl and I atoms to metals, r²SCAN+rVV10 overbound by a mean 12% (28% in the four with a halogen), where RPBE erred by 5%. The methods' agreement is therefore also counted without them."], "members": [{"member": "1", "note": "Its own record lists a doubt.", "r²SCAN+rVV10": 0.15, "rev-vdW-DF2": 0.05, "RPBE": -0.12}, {"member": "4", "note": "Its own record lists a doubt.", "r²SCAN+rVV10": 0.08, "rev-vdW-DF2": 0.02, "RPBE": -0.11}, {"member": "9", "note": "Its own record lists a doubt.", "r²SCAN+rVV10": -0.26, "rev-vdW-DF2": -0.39, "RPBE": -0.61}], "agreement": {"margin": 0.03, "all methods but RPBE": {"on_each_member's_sign": {"agree": 2, "disagree": 0, "too_close_to_tell": 1}, "on_each_pair's_order": {"agree": 2, "disagree": 0, "too_close_to_tell": 1}}, "all methods": {"on_each_member's_sign": {"agree": 1, "disagree": 2}, "on_each_pair's_order": {"agree": 2, "disagree": 0, "too_close_to_tell": 1}}, "rev-vdW-DF2 against r²SCAN+rVV10": {"on_each_member's_sign": {"agree": 2, "disagree": 0, "too_close_to_tell": 1}, "on_each_pair's_order": {"agree": 2, "disagree": 0, "too_close_to_tell": 1}, "mean_difference": -0.0967, "mean_absolute_difference_as_percent_of_the_mean_size": 59.2, "mean_absolute_difference_in_changes_between_members_as_percent_of_their_mean_size": 17.1}, "RPBE against r²SCAN+rVV10": {"on_each_member's_sign": {"agree": 1, "disagree": 2}, "on_each_pair's_order": {"agree": 2, "disagree": 0, "too_close_to_tell": 1}, "mean_difference": -0.27, "mean_absolute_difference_as_percent_of_the_mean_size": 165.3, "mean_absolute_difference_in_changes_between_members_as_percent_of_their_mean_size": 39.0}}}, {"quantity": "the desorption energy of the lowest adsorbed product found, in eV", "methods_and_checks": ["Plane-wave PAW DFT on slabs in the DFT code, with no zero-point terms. A learned potential proposed the structures, r²SCAN+rVV10 converged them, and any other method is a single point on those. This sort of step hasn't been checked against measurements. In a related check of 14 measured bonds of H, O, Cl and I atoms to metals, r²SCAN+rVV10 overbound by a mean 12% (28% in the four with a halogen), where RPBE erred by 5%. The methods' agreement is therefore also counted without them."], "members": [{"member": "1", "note": "Its own record lists a doubt.", "r²SCAN+rVV10": 3.95, "rev-vdW-DF2": 3.66, "RPBE": 2.43}, {"member": "4", "note": "Its own record lists a doubt.", "r²SCAN+rVV10": 3.87, "rev-vdW-DF2": 3.59, "RPBE": 2.29}, {"member": "9", "note": "Its own record lists a doubt.", "r²SCAN+rVV10": 2.76, "rev-vdW-DF2": 2.53, "RPBE": 1.05}], "agreement": {"margin": 0.03, "all methods but RPBE": {"on_each_member's_sign": {"agree": 3, "disagree": 0}, "on_each_pair's_order": {"agree": 3, "disagree": 0}}, "all methods": {"on_each_member's_sign": {"agree": 3, "disagree": 0}, "on_each_pair's_order": {"agree": 3, "disagree": 0}}, "rev-vdW-DF2 against r²SCAN+rVV10": {"on_each_member's_sign": {"agree": 3, "disagree": 0}, "on_each_pair's_order": {"agree": 3, "disagree": 0}, "mean_difference": -0.267, "mean_absolute_difference_as_percent_of_the_mean_size": 7.6, "mean_absolute_difference_in_changes_between_members_as_percent_of_their_mean_size": 5.0}, "RPBE against r²SCAN+rVV10": {"on_each_member's_sign": {"agree": 3, "disagree": 0}, "on_each_pair's_order": {"agree": 3, "disagree": 0}, "mean_difference": -1.6, "mean_absolute_difference_as_percent_of_the_mean_size": 45.5, "mean_absolute_difference_in_changes_between_members_as_percent_of_their_mean_size": 16.0}}}, {"quantity": "the reaction energy, to the product in the gas, in eV", "methods_and_checks": ["Plane-wave PAW DFT on slabs in the DFT code, with no zero-point terms. A learned potential proposed the structures, r²SCAN+rVV10 converged them, and any other method is a single point on those. This sort of step hasn't been checked against measurements. In a related check of 14 measured bonds of H, O, Cl and I atoms to metals, r²SCAN+rVV10 overbound by a mean 12% (28% in the four with a halogen), where RPBE erred by 5%. The methods' agreement is therefore also counted without them."], "members": [{"member": "1", "note": "Its own record lists a doubt.", "r²SCAN+rVV10": 4.1, "rev-vdW-DF2": 3.71, "RPBE": 2.31}, {"member": "4", "note": "Its own record lists a doubt.", "r²SCAN+rVV10": 3.94, "rev-vdW-DF2": 3.6, "RPBE": 2.19}, {"member": "9", "note": "Its own record lists a doubt.", "r²SCAN+rVV10": 2.5, "rev-vdW-DF2": 2.14, "RPBE": 0.45}], "agreement": {"margin": 0.03, "all methods but RPBE": {"on_each_member's_sign": {"agree": 3, "disagree": 0}, "on_each_pair's_order": {"agree": 3, "disagree": 0}}, "all methods": {"on_each_member's_sign": {"agree": 3, "disagree": 0}, "on_each_pair's_order": {"agree": 3, "disagree": 0}}, "rev-vdW-DF2 against r²SCAN+rVV10": {"on_each_member's_sign": {"agree": 3, "disagree": 0}, "on_each_pair's_order": {"agree": 3, "disagree": 0}, "mean_difference": -0.363, "mean_absolute_difference_as_percent_of_the_mean_size": 10.3, "mean_absolute_difference_in_changes_between_members_as_percent_of_their_mean_size": 3.1}, "RPBE against r²SCAN+rVV10": {"on_each_member's_sign": {"agree": 3, "disagree": 0}, "on_each_pair's_order": {"agree": 3, "disagree": 0}, "mean_difference": -1.86, "mean_absolute_difference_as_percent_of_the_mean_size": 53.0, "mean_absolute_difference_in_changes_between_members_as_percent_of_their_mean_size": 18.7}}}]}